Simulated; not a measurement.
{"reaction": "AlH2Et → AlH2 + Et", "what": "Loss of Et from ethyldihydridoaluminium as a radical, in the gas", "ligands": {"Et": "ethyl"}, "about": "Each species is calculated as one uncharged molecule in vacuum, in its lowest form found, whatever its form in a real solid, liquid or vapour. Molecules are chosen to fill series, and some have never been made.", "series": ["Loss of Et from MH2Et as a radical, in the gas", "Loss of X from AlH2X as a radical, in the gas", "Loss of Et from AlEtZ2 as a radical, in the gas", "Loss of Et from AlEtₙH₃₋ₙ as a radical, in the gas"], "method": {"program": "The DFT code, in Gaussian basis sets, with all electrons and scalar relativity (X2C).", "structures": "Shapes, conformers and spins were searched with the learned potential OrbMol-v2. The lowest few of each spin were then relaxed in PBE0-D3(BJ), which also gave the harmonic vibrations. That used x2c-TZVPPall on C and H, and the energies' basis on other atoms.", "energies": "Single points on those structures, each with a search for lower electronic states, in x2c-TZVPPall (quadruple zeta from K on) with added diffuse functions, and with no counterpoise correction. Open shells are unrestricted, and so is a singlet where that lowers it. Each species has the spin that is lowest in ωB97M-V, which is the main method. ωB97M(2) is a double hybrid.", "CCSD(T)": "On restricted Hartree–Fock orbitals, in x2c-TZVPPall, plus MP2's change on going to x2c-QZVPPall with added diffuse functions. Hf to Hg instead have cc-pwCVTZ-PP and cc-pwCVQZ-PP, with core potentials. The valence is correlated, with any shells just under it, and the rest is frozen. It isn't extrapolated to a complete basis.", "thermal_terms": "An ideal gas at 1 bar, of rigid rotors with PBE0-D3(BJ)'s unscaled harmonic vibrations. The entropy of modes under about 100 cm⁻¹ is damped by Grimme's formula. Only one conformer counts, so entropies and free energies of floppy molecules are rough. All the methods share these terms, and the spin–orbit shift.", "charges_and_bond_orders": "Intrinsic charges and spin populations come from the DFT code's own form of intrinsic atomic orbitals, and bond orders are Wiberg–Mayer indices in similar orbitals.", "spin_orbit_coupling": "Only degenerate radicals' first-order lowering is counted, from their PBE0 orbitals, or for a free atom from the DFT code's built-in PBE atom."}, "check_against_measurements": "This reaction counts as unchecked, as the check had too few cases like it. On 36 measured main-group bond enthalpies (nearly all to H, halogens or alkyls, and none of them to Ga or In), ωB97M-V is off by a mean of 10 kJ/mol (3.1%), and passes the marks that were set beforehand.", "check_of_the_search": "Of 139 random reactions that were searched again, with 2.5 times the effort and other random starts, 0 of 263 species and 2 of 32 saddles came out over 4 kJ/mol lower. The largest fall in a barrier was 41 kJ/mol (13%). The reaction enthalpies moved by a mean of 0.1 kJ/mol (0.04%). That leaves out 1 whose repeat hadn't ended.", "products_less_reactants": {"enthalpy_at_298_K_kJ_per_mol": {"ωB97M-V": 327.7, "PBE0-D3(BJ)": 303.3, "r²SCAN-D4": 290.0, "ωB97M(2)": 325.3, "CCSD(T)": 318.7}, "agreement": "The 5 values agree on its sign. They span 38 kJ/mol, or 12% of ωB97M-V's.", "its_parts_kJ_per_mol": {"ωB97M-V electronic energy": 342.1, "spin–orbit shift": 0.0, "PBE0-D3(BJ) zero-point energy": -19.7, "heating to 298 K": 5.3}, "PBE0-D3(BJ)_entropy_at_298_K_J_per_mol_K": 164, "ωB97M-V_Gibbs_energy_at_1_bar_kJ_per_mol": {"298 K": 279, "500 K": 245, "700 K": 212}, "D3(BJ)_dispersion's_part_of_PBE0's_value_kJ_per_mol": 5.3}, "the_broken_bond_in_PBE0-D3(BJ)": {"ligand": "Et", "distances_Å": {"Al–C": 1.957}, "bond_order": 0.84, "relaxed_force_constant_N_per_m": 224, "ligand's_intrinsic_charge_e": -0.37, "ligand's_Bader_charge_e": -0.74, "electronic_energy_to_part_the_unrelaxed_fragments_kJ_per_mol": 357, "their_relaxation_afterwards_kJ_per_mol": {"the rest": 0, "the ligand": -40}}, "ceilings_on_the_rate": {"method": "A rough ceiling, as no path was searched: the equilibrium constant, times the rate at which the two products would rejoin if every collision of hard spheres 5 Å across did so, and at most kT/h. A barrier to rejoining, a change of spin or the need to line up makes the real rate lower, perhaps by powers of ten. It's the forward rate alone, in the high-pressure limit, so a small molecule at a reactor's pressure can be far slower, and a surface far faster. The rates aren't checked against measurements, and an error of 10 kJ/mol changes one 8-fold at 300 °C. The methods share their entropies, whose error can be tenfold too, and isn't in the spread.", "200 °C": {"log10_of_the_rate_per_s": {"ωB97M-V": -17.5, "PBE0-D3(BJ)": -14.8, "r²SCAN-D4": -13.4, "ωB97M(2)": -17.3, "CCSD(T)": -16.5}, "spread_across_methods_in_powers_of_ten": 4.2, "in_ωB97M-V": {"set_by": "the products' parting", "ΔH_kJ_per_mol": 328, "log10_of_the_prefactor_of_exp(−ΔH/RT)_per_s": 18.6}}, "300 °C": {"log10_of_the_rate_per_s": {"ωB97M-V": -11.2, "PBE0-D3(BJ)": -9.0, "r²SCAN-D4": -7.8, "ωB97M(2)": -11.0, "CCSD(T)": -10.4}, "spread_across_methods_in_powers_of_ten": 3.4, "in_ωB97M-V": {"set_by": "the products' parting", "ΔH_kJ_per_mol": 327, "log10_of_the_prefactor_of_exp(−ΔH/RT)_per_s": 18.6}}, "400 °C": {"log10_of_the_rate_per_s": {"ωB97M-V": -6.8, "PBE0-D3(BJ)": -4.9, "r²SCAN-D4": -3.9, "ωB97M(2)": -6.6, "CCSD(T)": -6.1}, "spread_across_methods_in_powers_of_ten": 2.9, "in_ωB97M-V": {"set_by": "the products' parting", "ΔH_kJ_per_mol": 326, "log10_of_the_prefactor_of_exp(−ΔH/RT)_per_s": 18.5}}}, "species": [{"species": "AlH2Et", "name": "ethyldihydridoaluminium", "formula": "C2H7Al", "spin": "singlet", "starts_relaxed": {"by the learned potential": 24, "by DFT, until clearly higher": 2}, "in_PBE0-D3(BJ)": {"bonds_to_the_centre": [{"ligand": "H", "count": 2, "distances_Å": {"Al–H": 1.591}, "bond_order": 0.92, "relaxed_force_constant_N_per_m": 205, "ligand's_intrinsic_charge_e": -0.24}, {"ligand": "Et", "count": 1, "distances_Å": {"Al–C": 1.957}, "bond_order": 0.84, "relaxed_force_constant_N_per_m": 224, "ligand's_intrinsic_charge_e": -0.37}], "angles_degrees": {"C–Al–H": [120, 121], "H–Al–H": [119]}, "centre's_charge_e": {"intrinsic": 0.84, "Bader": 2.24}, "dipole_moment_D": 0.78, "highest_filled_level_eV": -7.54, "orbital_gap_eV": 6.2, "zero_point_energy_kJ_per_mol": 202.0, "entropy_at_298_K_J_per_mol_K": 305, "strongest_harmonic_infrared_bands_[cm⁻¹,km/mol]": [[495, 58], [665, 187], [788, 290], [1898, 431], [3036, 51]], "atoms_Å": "Al 0.000 0.000 0.000; H -0.841 1.291 0.396; H -0.509 -0.923 -1.191; C 2.067 0.482 2.084; C 1.643 -0.459 0.958; H 2.235 1.498 1.719; H 1.302 0.552 2.860; H 2.991 0.157 2.570; H 1.523 -1.482 1.339; H 2.444 -0.548 0.212"}}, {"species": "AlH2", "name": "aluminium dihydride", "formula": "H2Al", "spin": "doublet", "⟨S²⟩_in_ωB97M-V": 0.751, "starts_relaxed": {"by the learned potential": 8, "by DFT, until clearly higher": 3}, "in_PBE0-D3(BJ)": {"bonds_to_the_centre": [{"ligand": "H", "count": 2, "distances_Å": {"Al–H": 1.601}, "bond_order": 0.94, "relaxed_force_constant_N_per_m": 193, "ligand's_intrinsic_charge_e": -0.22}], "angles_degrees": {"H–Al–H": [118]}, "centre's_charge_e": {"intrinsic": 0.43, "Bader": 1.45}, "centre's_intrinsic_spin_population": 0.88, "dipole_moment_D": 0.42, "highest_filled_level_eV": -5.61, "orbital_gap_eV": 3.4, "zero_point_energy_kJ_per_mol": 26.5, "entropy_at_298_K_J_per_mol_K": 214, "strongest_harmonic_infrared_bands_[cm⁻¹,km/mol]": [[760, 200], [1815, 93], [1857, 324]], "atoms_Å": "Al 0.000 0.000 0.000; H -0.313 0.909 1.281; H 1.532 -0.259 -0.386"}}, {"species": "Et", "name": "ethyl radical", "formula": "C2H5", "smiles": "[CH2]C", "spin": "doublet", "⟨S²⟩_in_ωB97M-V": 0.753}], "run_times": ["search over shapes, conformers and spins, with the learned potential OrbMol-v2, 3 runs (3 to 10 atoms): 13 to 22 s each on 4 vCPUs (AMD EPYC, Intel Xeon).", "PBE0-D3(BJ) relaxations and vibrations, in the DFT code, 3 runs (3 to 10 atoms): 16 to 83 s each on 4 vCPUs (AMD EPYC).", "single points in four functionals, with PBE0's charges and bond orders, in the DFT code, 3 runs (3 to 10 atoms): 10 to 48 s each on 4 vCPUs (AMD EPYC).", "CCSD(T) in a triple-zeta basis, and MP2 in a quadruple-zeta one, in the DFT code (10 atoms): 18 s on 8 vCPUs (AMD EPYC).", "CCSD(T) in a triple-zeta basis, and MP2 in a quadruple-zeta one, in the DFT code, 2 runs (3 to 7 atoms): 9 to 10 s each on 4 vCPUs (AMD EPYC).", "PBE0-D3(BJ) single points of the two unrelaxed fragments, in the DFT code (3 atoms): 7 s on 4 vCPUs (AMD EPYC)."]}